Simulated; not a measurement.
{"formula": "TlCuPaS4", "space_group": "P2_1/m", "property": "Bader charges", "method": {"name": "r²SCAN, with Bader's analysis of the density", "program": "our DFT code", "known_error": "In our tests on over 100 crystals, our DFT code's and VASP's mean charges of an element differed by 0.01 e in the median, and by about 0.3 e at most, in perchlorates, where our DFT code's match a calculation with all the electrons."}, "notes": ["Sites are numbered by element in the order of the structure's list, and are given only where an element's atoms differ by 0.05 e or more.", "A Bader charge is not an oxidation state: in a salt it's usually smaller, and in an alloy it also counts how the atoms share the space.", "Our own script averages the atoms' charges, and gives any maximum of the density on a bond between two like atoms of a non-metal or metalloid to those atoms.", "Electrons between the atoms, as in an electride, count as an atom's unless the density has a maximum there.", "The values leave out spin–orbit coupling.", "The remaining notes are on the crystal's structure and ground state.", "Few compounds of Pa have been made, so a missing competing phase is likelier than usual."], "structure": {"cell": {"a": 6.667, "b": 5.572, "c": 8.984, "beta": 107.88}, "sites": [["Tl", "2e", 0.2408, 0.25, 0.4499], ["Cu", "2e", 0.7418, 0.25, 0.8228], ["Pa", "2e", 0.2339, 0.25, 0.9407], ["S", "2e", 0.9294, 0.25, 0.0821], ["S", "2e", 0.9513, 0.25, 0.6679], ["S", "4f", 0.4807, 0.5158, 0.8008]], "relaxed_in": "r²SCAN", "starting_structure": "a calculated one from the Alexandria database"}, "values": {"mean_charges_e": {"Tl": 0.69, "Cu": 0.52, "Pa": 2.3, "S": -0.88}, "charges_of_unlike_sites_e": {"S1": -1.01, "S2": -0.95, "S3": -0.78}, "mean_basin_volumes_Å3": {"Tl": 30.2, "Cu": 12.2, "Pa": 18.2, "S": 24.5}}, "ground_state": {"method": "r²SCAN", "program": "our DFT code", "energy_above_hull_meV_per_atom": 12, "magnetic_order": "none"}, "run_times": {"this_property": ["Our DFT code, r²SCAN single point with Bader charges (14 atoms, 288 k-points): 51 s on 16 vCPUs (Intel Xeon)."]}}